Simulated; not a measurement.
{"formula": "FeSe2", "space_group": "Pnnm", "property": "point defect", "of": {"defect": "F on Se's site"}, "method": {"name": "r²SCAN supercell at one k-point, searched from several starting structures in PBEsol, corrected for its size, and set against HSE06's band edges", "program": "VASP 6.6.1, with our DFT code for the band edges and the permittivity, and pydefect 0.10.1 for the correction"}, "notes": ["Charges from +1 to −3 were calculated, in a supercell of 48 atoms whose images lie 9.6 Å apart. There, at one mean-value k-point, away from Γ, VASP relaxed 20 defect structures with PBEsol, and then, with r²SCAN, the best at each charge that the defect held. A relaxation stops, often at its first step in the second functional, once it is predicted to gain under 4 meV more in the first or 8 meV in the second, and that gain is counted. One that runs out of steps may have up to 50 meV left. The size correction (after Kumagai and Oba) uses a static permittivity of 18 to 27 by axis.", "F₂ is taken as no richer than at 1000 K and 1 bar, and all else is at 0 K."], "structure": {"cell": {"a": 4.783, "b": 5.759, "c": 3.583}, "sites": [["Fe", "2a", 0, 0, 0], ["Se", "4g", 0.2133, 0.3697, 0]], "relaxed_in": "r²SCAN", "starting_structure": "a measured one from the Crystallography Open Database"}, "values": {"host_band_gap_eV": 1.59, "stable_charges": [1, 0, -1, -2], "transition_levels": [{"charges": "+1/0", "above_valence_band_eV": 0.43, "below_conduction_band_eV": 1.16}, {"charges": "0/-1", "above_valence_band_eV": 0.93, "below_conduction_band_eV": 0.66}, {"charges": "-1/-2", "above_valence_band_eV": 1.18, "below_conduction_band_eV": 0.41}], "formation_energy_with_fermi_level_at_valence_band_top_eV": {"+1": 1.9, "0": 2.33, "-1": 3.25, "-2": 4.43, "-3": 6.66}, "formation_energy_with_fermi_level_in_mid_gap_eV": 2.33, "growth_for_these_energies": {"favours_the_defect": "most", "chemical_potentials_from_elements_at_0_K_eV": {"F": -3.17, "Se": 0.0}, "in_equilibrium_with": ["the phases into which the crystal would decompose, in its place", "elemental Se", "solid Fe₄Se₅ from our own calculations", "solid FeF₃ from the Materials Project"]}, "unpaired_electrons": {"+1": 0, "0": 1, "-1": 0, "-2": 1}, "capture_of_a_carrier": {"charge_before": -1, "captures": "hole", "zero_phonon_line_eV": 0.93, "relaxation_energy_eV": 0.19, "mean_phonon_energy_meV": 28, "huang_rhys_factor": 6.9, "classical_barrier_to_nonradiative_capture_eV": 0.69, "emission_peak_if_radiative_eV": 0.73, "emission_width_at_300_K_eV": 0.25}}, "ground_state": {"method": "r²SCAN", "program": "our DFT code", "energy_above_hull_meV_per_atom": 21, "magnetic_order": "none"}, "notes_on_the_results": {"notes": ["Aligned by the mean electrostatic potential, HSE06's valence-band top lies 0.50 eV below r²SCAN's, and its conduction-band bottom 0.34 eV above r²SCAN's, whose gap is 0.75 eV with the supercell's settings. Unless it is said below, a deep level stays put while those edges move, so its depth changes by that edge's shift.", "At a charge of +1, it has 3 Fe at 2.30 to 2.36 Å, where Se had 3 Fe at 2.37 Å and 1 Se at 2.53 Å (of which 1 Se is now 2.87 Å away). At a charge of 0, with one unpaired electron and 79% of the atoms' spin on three Fe and one Se, it has 3 Fe at 2.14 to 2.48 Å, where Se had 3 Fe at 2.37 Å and 1 Se at 2.53 Å (of which 1 Se is now 2.89 Å away), and lies 0.3 Å off the site. At a charge of −1, it has 3 Fe at 2.13 to 2.48 Å, where Se had 3 Fe at 2.37 Å and 1 Se at 2.53 Å (of which 1 Se is now 2.89 Å away), and lies 0.5 Å off the site. At a charge of −2, with one unpaired electron and 68% of the atoms' spin on one Fe, it has 2 Fe at 2.10 Å, where Se had 3 Fe at 2.37 Å and 1 Se at 2.53 Å (of which 1 Fe is now 2.76 Å away and 1 Se is now 2.85 Å away), and lies 0.5 Å off the site.", "These energies put the crystal 21 meV per atom above its competing phases of other formulas, which is within the functional's error, so it is taken as level with them, which narrows the chemical potentials' range or fixes them.", "At a charge of −1 the defect can capture a hole from the valence-band top, which frees 0.93 eV. The atoms then move, by 1.5 amu^½ Å in mass-weighted distance, and give 0.19 eV to phonons, so the emission peaks at 0.73 eV. By the forces that set off that motion, the phonons' mean energy is 28 meV, and so the Huang–Rhys factor is 6.9. That makes the band 0.17 eV wide at half its height in the cold, and 0.25 eV at 300 K. The two states' parabolas cross 0.69 eV up, which is the classical barrier to capture without light. Any error in HSE06's gap passes into these energies. Stiff modes rule the phonons' mean energy, so the Huang–Rhys factor is a lower bound. In our tests in GaN, this method's emission peaks were 0.15 to 0.9 eV too low.", "At a charge of −3, where it isn't stable, the last carriers may be the band's own, which only so small a cell holds near the defect. The level (+1/0) lies inside r²SCAN's own valence band, and would leave the gap if it moved with that edge to HSE06's. Only the nearest neighbours are listed, so longer bonds may be left out. HSE06 may make the gap of a non-magnetic compound of Fe far too wide, as it does pyrite's by over 1 eV, so levels may lie nearer one edge or both than is given. The edges' error also passes into the formation energies of charged states, and of those with a shallow or localised carrier.", "The remaining notes are on the crystal's structure and ground state.", "At its size, the gap in r²SCAN is typically 20 to 40% too narrow, by our tests, and can be under half the real one."], "on_the_method": {"known_error": "Twenty donors' levels were 0.15 eV from measured ones on average, but the seven deeper than 0.1 eV were 0.4 off and the worst 1.4; formation energies were 0.5 eV off for Schottky and Frenkel pairs, nearly all in halides, and a like calculation of neutral oxygen vacancies was 0.8 eV off."}}, "run_times": {"this_property": ["Our DFT code, r²SCAN single point (6 atoms, 90 k-points): 5 s on 4 vCPUs (AMD EPYC).", "Our DFT code, HSE06 single point with band energies (6 atoms, 192 k-points, bands at 8 k-points): 1.9 min on 16 vCPUs (AMD EPYC).", "Our DFT code, r²SCAN single point with band energies (6 atoms, 250 k-points, bands at 4 k-points): 8 s on 4 vCPUs (AMD EPYC).", "Our DFT code, r²SCAN DFPT Γ-point phonons, permittivity and Born charges with their ground state (6 atoms, 240 k-points, further k-points of its own for the field's response): 24 s on 16 vCPUs (AMD EPYC).", "pydefect, finite-size charge corrections, 23 runs: 2 to 3 s each on 4 vCPUs (AMD EPYC), summing to 49 s.", "Its runs, timed or not, include those on the perfect crystal, and any on an element, but not those behind its hull of competing phases."]}}